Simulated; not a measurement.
{"formula": "CuCoGaO4", "space_group": "Imma", "property": "magnetic ground state among collinear orders", "method": {"name": "r²SCAN+U (U = 2.3 eV on Co)", "program": "dft", "known_error": "On oxides and halides with a U in our tests, it told rightly whether a magnet has a net moment or is an antiferromagnet in 158 of 184, missed measured ordered moments by 0.3 μB on average, and gave an order to 10 of 11 that really have none. Its competing phases and elements may have used any of our builds. Put on one zero, their energies agreed within 0.13 meV per atom in nine of ten, but about one magnetic run in fifty ended in another state."}, "notes": ["The moments are spins alone, and a site's is that within a sphere whose radius is about 0.4 of its atom's shortest bond.", "A label such as O1 counts that element's sites, in the structure's order.", "r²SCAN binds monovalent Cu in oxides too weakly against divalent Cu and the metal, by about 0.1 eV for each Cu atom in our test against measurement. So it makes Cu₂O unstable against CuO and Cu, though the real one is stable."], "caution": "Some of these results are doubtful; see the notes after them.", "values": {"magnetic_order": "antiferromagnetic", "kind_of_order_is_decided_in_this_method": true, "net_moment_μB_per_formula_unit": 0.0, "site_moments_μB": {"Cu": [0.97, -0.97], "Co": [2.47, -2.47], "O1": [0.23, -0.23], "O2": [0.17, -0.17]}, "list_of_orders": [{"order": "the ground state's order (spins opposed in none of the Cu–Cu pairs at 2.94 Å, 2/3 of the Co–Cu pairs at 3.45 Å, all of the Co–Co pairs at 3.59 Å and none at 3.61 Å)", "energy_meV_per_magnetic_atom": -52}, {"order": "Co opposed to Cu (spins opposed in none of the Cu–Cu pairs at 2.94 Å, all of the Co–Cu pairs at 3.45 Å, none of the Co–Co pairs at 3.59 Å and none at 3.61 Å)", "energy_meV_per_magnetic_atom": -45}, {"order": "spins opposed in none of the Cu–Cu pairs at 2.94 Å, 2/3 of the Co–Cu pairs at 3.45 Å, half of the Co–Co pairs at 3.59 Å and all at 3.61 Å", "energy_meV_per_magnetic_atom": -44}, {"order": "spins opposed in all of the Cu–Cu pairs at 2.94 Å, half of the Co–Cu pairs at 3.45 Å, none of the Co–Co pairs at 3.59 Å and all at 3.61 Å", "energy_meV_per_magnetic_atom": -26}, {"order": "parallel spins", "energy_meV_per_magnetic_atom": 0}]}, "structure": {"cell": {"a": 5.872, "b": 5.873, "c": 8.314}, "sites": [["Cu", "4c", 0.25, 0.25, 0.25], ["Co", "4e", 0, 0.25, 0.6246], ["Ga", "4a", 0, 0, 0], ["O", "8h", 0, 0.0199, 0.2381], ["O", "8i", 0.2257, 0.25, 0.0102]], "relaxed_in": "r²SCAN+U (U = 2.3 eV on Co)", "starting_structure": "a calculated one from the Alexandria database"}, "ground_state": {"method": "r²SCAN+U", "program": "dft", "energy_above_hull_meV_per_atom": 27}, "notes_on_the_results": {"notes": ["By their coarse meshes of k-points, the list's energies can be several meV off.", "One compound that might be among its lowest competing phases, Cu₅Co₁₉O₃₂ (structure by analogy, space group R3m, with 56 atoms in its primitive cell), went uncalculated, so the energy above the hull may be too low.", "Spins are parallel out to 2.94 Å, and opposed in 2/3 of the Co–Cu pairs at 3.44 Å and in half of the Co–Co pairs at 3.60 Å. The spins form alternating (010) layers, 2.9 Å apart.", "This is the lowest state found from 14 collinear starts. The list's distances and energies, per Cu or Co atom, are from rougher runs with fewer k-points, on the structure relaxed from parallel spins. With the two compared states relaxed and with the full k-points, this state lies 54 meV per Cu or Co atom below parallel spins. The list leaves out further states, from −33 up. In the list, the states at −45 and 0 are metals.", "The electrons with a U may settle in several states, and this is the lowest that a search found in this cell.", "The crystal has moments on Cu, which has no U, and in our tests on such compounds the gap in r²SCAN+U was typically a third of HSE06's."]}}